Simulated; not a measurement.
{"fragment": "Ru(dmbd)", "formula": "RuC6H10", "covered_by": "Si*, 14 in the cell, or 14.4 a nm²", "abbreviations": {"dmbd": "2,3-dimethylbutadiene, C6H10"}, "face": "CsCl-type RuSi(110)", "about": "Part of a network of reactions for the thermal atomic layer deposition of RuSi on itself. The slab was cut from the crystal at rev-vdW-DF2's lattice (a = 2.931 Å), and is 6.3 Å thick, with its lowest 50% of atoms held and Ru and Si outermost. In rev-vdW-DF2 it had the lowest surface energy of 8 endings of 5 low-index faces that aren't polar, each in its smallest cell, at chemical potentials midway between those of the film's equilibria with its two neighbouring solids. In rev-vdW-DF2's tests of this slab with Cl, CO and an adatom, a finer k-mesh than the energies' moved an energy of adsorption by up to 0.03 eV (1.5%), a wider cell (where the site was the same) by 0.02 eV (1.1%), and more held layers by 0.04 eV (2.2%), where the percentages are of those energies' mean size. The film is taken to be this form of the crystal, though it may grow in another, or be amorphous.", "method": "Plane-wave PAW DFT in our DFT code. rev-vdW-DF2 made the structures and vibrations, from starts that learned potentials proposed, and r²SCAN+rVV10, optB88-vdW and RPBE are single points on those structures. optB88-vdW is close kin to rev-vdW-DF2, so their agreement shows little. RPBE has no dispersion, so it binds large fragments too weakly, to the slab and to each other. A star marks what is adsorbed. Energies are electronic, with no zero-point energy unless they say so. PET-MAD ran with D3 dispersion. The slab is Ru32Si32, with its lowest 32 atoms held, in a cell of 0.97 nm² by 27.5 Å, with a dipole correction. Its k-mesh is 2×2 shifted for structures and 3×3 for energies, which are extrapolated from a Gaussian smearing of 0.2 eV. Each energy had a search for lower electronic states. rev-vdW-DF2's also tested for a magnet, and the other methods have spin only where it found one. In a bond or a structure the slab's atoms are marked (s) and the layer's (l), and z is from the slab's highest atom under the layer alone. Atoms count as bonded within 1.22 times the sum of their covalent radii plus 0.1 Å, and hollows of different stacking aren't told apart. Wavenumbers are with the slab held still, so by the reduced mass the stretch of a bond to one of its atoms is too low, by up to about half where that atom is much the lighter. The layer is held still too, so the stretch of a heavy atom's bond to one of its light atoms can be several times too low. The layer serves as the surface. Its atoms stay near their places in the lowest arrangement found in which all touch the slab, and none of the slab's moves by over about 1.8 Å. Each energy is taken against that layer alone. Whatever the equation names is added to the whole layer. Whether such a layer would form, or last at a process's temperature, isn't tested here.", "the_layer_alone_in_rev-vdW-DF2": {"copies_by_their_bonds": {"Si to 1 Ru and 1 Si": 10, "Si to 2 Ru and 1 Si": 4}, "contacts_of_bonding_length_between_copies": {"Si–Si": 22}}, "known_errors": ["Against 9 binding energies of H, O and small molecules on Ru, Rh and Ir, derived from measurements, the mean absolute error was 0.33 eV (29% of the mean size) in rev-vdW-DF2, 0.49 (43%) in r²SCAN+rVV10, 0.33 (29%) in optB88-vdW and 0.29 (25%) in RPBE. In rev-vdW-DF2, all of them were too strong. RPBE's error is mostly that of NH₃ and two alkanes, which it binds too weakly or not at all. In rev-vdW-DF2, 7 differences between them of over 0.2 eV (0.61 on average) were 25% off, and 100% had the right sign. So rev-vdW-DF2 missed our pass mark (0.2 eV and 25%, with differences under 50% off and 85% right in sign). Trends between faces are barely tested. No measured case had a halogen, a precursor or a large ligand, or was on Mo or a compound.", "In all 26 whole reactions that were checked against tabulated enthalpies (of metal halides, carbonyls and RuO₄), all four methods put the way from the gaseous precursor to the film too far uphill, by a mean 1.6 to 1.9 eV a molecule (47% to 57% of the mean size). Their spread doesn't show this error, and how it's shared among the steps is unknown.", "That check is of clean faces. Among spectators only two values were checked, water's binding among O on Ru and CO's barrier to burning among O on Rh (with 0.44 of a layer, against the measured 0.5), and the mean absolute error was 0.18 eV (20% of the mean size) in rev-vdW-DF2, 0.33 (37%) in r²SCAN+rVV10, 0.18 (21%) in optB88-vdW and 0.27 (30%) in RPBE. These are too few for a pass.", "A lower arrangement may exist. A fragment that is no step's reactant has seldom had such a start.", "Of 161 random states and tops on covered faces, a search twice as long from another seed found one lower by over 0.1 eV for 29 (18%), by 1.12 eV at most, and only a higher one for 25. It found one for 1 of the 2 that had none.", "In 14 random cases with no spin in the narrower cells, VASP's r²SCAN+rVV10 gave the saddles' heights over their two ends within 0.008 eV of this program's on average (1.0% of their mean size), and 0.04 eV at worst."], "search": "The learned potential PET-MAD relaxed 112 starts, and then 96 changes to the lowest. Another learned potential relaxed the lowest again, with more starts. DFT relaxed 5 of the proposed structures.", "reaction": "Ru(solid) + 6 CH4(g) → Ru(dmbd)* + 7 H2(g)", "its_energy_eV": {"covered": {"rev-vdW-DF2": 3.8, "r²SCAN+rVV10": 4.28, "optB88-vdW": 3.68, "RPBE": 5.43, "range": "1.75 eV, 41% of their mean size (0.60 eV without RPBE)", "signs": "agree"}, "clean": {"rev-vdW-DF2": 5.04, "r²SCAN+rVV10": 5.48, "optB88-vdW": 4.92, "RPBE": 6.71}}, "rise_from_the_clean_face_eV": {"rev-vdW-DF2": -1.23, "r²SCAN+rVV10": -1.2, "optB88-vdW": -1.24, "RPBE": -1.29, "range": "0.09 eV, 7% of their mean size (0.04 eV without RPBE)", "signs": "agree"}, "in_rev-vdW-DF2": {"bonded": "Ru to 4 Si", "bonded_on_the_clean_face": "Ru to 2 Ru and 2 Si", "bonds_to_the_slab_Å": {"Ru1–Si(l)": [2.35, 2.35, 2.39, 2.42]}, "own_bonds_Å": {"Ru1–C2": 2.24, "Ru1–C5": 2.19, "C2–C5": 1.43, "C5–C6": 1.5, "Ru1–C10": 2.19, "C5–C10": 1.45, "Ru1–C11": 2.23, "C10–C11": 1.43, "C10–C14": 1.5}, "bader_charge_e": -0.53, "bader_charges_e": {"Ru1": -0.27, "C2": -0.14, "C5": -0.08, "C6": 0.04, "C10": -0.07, "C11": -0.14, "C14": 0.04}, "work_function_eV": {"the_layer_alone": 4.31, "with_it": 3.87}, "wavenumbers_cm-1": "42 59 72 130 143 170 180 185 215 252 319 331 359 425 429 479 487 580 706 735 757 877 889 894 969 974 985 1010 1014 1167 1258 1323 1361 1365 1382 1418 1424 1440 1449 1456 1466 2923 2928 2985 2987 3013 3021 3028 3030 3101 3103", "structure_Å": "Ru1 0.00 0.00 3.63; C2 0.75 -1.25 5.33; H3 1.63 -0.73 5.72; H4 0.88 -2.33 5.22; C5 -0.58 -0.78 5.59; C6 -1.70 -1.76 5.83; H7 -2.66 -1.42 5.41; H8 -1.46 -2.73 5.39; H9 -1.84 -1.91 6.92; C10 -0.78 0.65 5.57; C11 0.36 1.46 5.28; H12 1.34 1.23 5.70; H13 0.19 2.52 5.10; C14 -2.13 1.27 5.77; H15 -2.32 1.43 6.85; H16 -2.96 0.66 5.37; H17 -2.17 2.26 5.28; Si(l) -1.86 -0.41 2.26; Si(l) 0.22 -2.04 2.34; Si(l) -0.41 1.49 1.86; Si(l) 2.07 0.40 2.49"}, "run_times": ["a search for a fragment's layers with the learned potential PET-MAD (84 atoms): 1,604 s on 16 vCPUs (AMD EPYC).", "anneals by molecular dynamics, and relaxations with a learned potential, and not DFT (78 atoms): 102 s on one shared H100.", "relaxations with a learned potential, and not DFT, 2 runs (78 to 95 atoms): 2 to 29 s each on one shared H100.", "rev-vdW-DF2 relaxation of a slab in our DFT code, 10 runs (78 to 95 atoms): 37 to 618 s each on 16 vCPUs (AMD EPYC, Intel Xeon).", "rev-vdW-DF2 single point on a slab in our DFT code, with a search for lower electronic states, 4 runs (78 to 95 atoms): 35 to 256 s each on 16 vCPUs (AMD EPYC, Intel Xeon).", "a search for a fragment's poses with the learned potential PET-MAD (95 atoms): 884 s on 16 vCPUs (AMD EPYC).", "r²SCAN+rVV10 single point on a slab in our DFT code, with a search for lower electronic states, 2 runs (78 to 95 atoms): 134 to 202 s each on 16 vCPUs (Intel Xeon).", "optB88-vdW single point on a slab in our DFT code, with a search for lower electronic states, 2 runs (78 to 95 atoms): 30 to 39 s each on 16 vCPUs (AMD EPYC).", "RPBE single point on a slab in our DFT code, with a search for lower electronic states, 2 runs (78 to 95 atoms): 29 to 91 s each on 16 vCPUs (AMD EPYC, Intel Xeon).", "rev-vdW-DF2 force constants of an adsorbate by finite differences in our DFT code, 3 runs (95 atoms): 495 to 941 s each on 16 vCPUs (AMD EPYC, Intel Xeon)."]}